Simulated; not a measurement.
{"material": "amorphous SiO₂/largely crystalline HfO₂ with an oxide layer of 50% B and 50% Ce", "family": "dipole layers between amorphous silica and largely crystalline hafnia", "design": {"dopant": "B", "codopant": "Ce", "share": 50}, "added_cations_1e14_per_cm2": {"B": 3.63, "Ce": 3.63}, "method": "Learned potentials made this structure. NEP89 quenched the two films, and PET-MAD relaxed them, and then, with every mass set to 25 u, melted the middle of the stack at 5000 K, held it at 3200 K for 4.5 ps, cooled it to 1400 K in 9 ps and then to 100 K, and relaxed it. r²SCAN at 500 eV (PAW, Γ point, dipole correction) then relaxed it for up to 12 steps, towards 0.12 eV/Å. Atoms tagged 0 stayed where the potentials put them, and those tagged 2 moved as one body. The undoped stacks' and crystalline oxides' values were calculated beforehand in the DFT code, with the same PAW files. A threshold shift is the vacuum step of a blank, which is the same stack with a layer of HfO₂, less this stack's.", "check_against_measurements": "This method missed its check: for six elements, differences between mean shifts were 0.32 V off, where 0.25 was allowed and predicting no change gives 0.44. That supports a large change's direction, and not its size. The other quantities are unchecked. No measured shift was compared for B. No measured shift was compared for Ce.", "limits": "There is no silicon channel, gate metal or fixed charge, and the layer was put at the interface by hand. The potentials have no explicit long-range electrostatics. PET-MAD's energies favour large dipoles more than r²SCAN's do, so it probably exaggerates differences between layers. The slab's free faces can set its gap. The melt's height is fixed by an assumed volume for each oxide, which the added thickness mostly repeats.", "note": "This is one small glass. Its step scatters from glass to glass by 0.6 to 1.2 V, depending on the layer, so only the mean of many is a prediction. A state's shares are as the DFT code divides it among the atoms, and another division would give other shares.", "zero_of_the_shifts": "The blank only adds HfO₂ to HfO₂, which should shift nothing, yet its vacuum step lies 0.26 ± 0.05 V from that of the stack with no layer, for an unknown cause. So the zero of these shifts is unsure by about that much, and those from the blank were mostly more negative than the measured ones.", "threshold_shift_of_all_cells_V": {"mean": -0.518, "standard_error": 0.064, "cells": 124, "mean_from_the_stack_with_no_layer": -0.257}, "r2SCAN": {"vacuum_step_hafnia_less_silica_eV": -0.899, "slab_gap_eV": 0.915, "highest_filled_state_shares": {"Si": 0.0, "O": 0.94, "Hf": 0.06, "B": 0.0, "Ce": 0.0}, "lowest_empty_state_shares": {"Si": 0.0, "O": 0.04, "Hf": 0.0, "B": 0.0, "Ce": 0.96}, "threshold_shift_V": -0.261, "largest_force_left_eV_per_angstrom": 2.335, "dopants": {"B": {"effective_coordination_number": 3.18, "oxygen_bond_angstrom": 1.391, "share_of_its_oxygens_on_Si": 0.08, "share_of_its_oxygens_on_Hf": 0.92}, "Ce": {"effective_coordination_number": 4.32, "oxygen_bond_angstrom": 2.195, "share_of_its_oxygens_on_Si": 0.44, "share_of_its_oxygens_on_Hf": 0.56}}, "Si_O_Si_bridges": 42, "oxygens_on_one_Si": 11, "O_O_bonds": 0}, "structure_from_the_learned_potentials": {"cell_angstrom": [10.5, 10.5, 29.0], "elements": "Si Si O O Si O Si O Si Si O O O O O O Si O O Si O O Si O O O O O Si O O O O Si O O Si Si O O Si O Si Si O O Si Si O O O O O O Si O O O O O O O Si O O Si O Si Si O O Si O O O O O O Hf O Hf O O O Hf O O O O O O O Hf O O Hf O O O Hf O Hf Hf Hf Hf O Hf O Hf Hf O Hf O O O O O Hf O O Hf Hf O O Hf Hf O O O O O O O O O Hf Hf O O O Hf O Hf Hf O O O O B O O O O Ce O O Ce O O O Ce B O Ce B B", "tags": "0101000011100001110111100100111111100110000111000101011000111001111011102221111221112111112212221111212212212112212121122121211112111222112111121111111111111111111111", "positions_angstrom": [[4.026, 0.804, 5.99], [7.075, 3.43, 11.919], [7.85, 9.579, 5.144], [8.22, 7.559, 11.494], [6.425, 9.243, 5.902], [7.815, 1.216, 8.358], [9.622, 6.257, 5.819], [5.628, 2.714, 8.637], [3.8, 7.13, 12.681], [2.963, 2.26, 10.705], [1.447, 5.174, 11.398], [0.784, 2.546, 5.299], [5.471, 4.987, 5.35], [0.204, 5.222, 5.119], [9.85, 6.064, 7.438], [4.629, 7.712, 8.341], [6.859, 1.975, 9.444], [1.796, 9.818, 9.305], [6.724, 6.075, 7.411], [5.55, 6.52, 8.442], [10.184, 4.588, 9.567], [3.646, 3.623, 10.101], [10.482, 4.464, 11.169], [9.876, 7.841, 5.472], [8.093, 5.905, 5.31], [0.316, 9.404, 14.127], [2.8, 4.302, 5.238], [1.184, 4.244, 7.312], [8.15, 6.169, 12.323], [6.414, 0.878, 10.564], [1.696, 6.146, 8.972], [2.096, 1.812, 9.385], [7.935, 2.593, 13.023], [4.688, 3.986, 8.952], [5.471, 5.306, 9.495], [3.598, 0.368, 7.523], [8.024, 10.09, 8.267], [1.946, 6.483, 10.548], [2.594, 7.974, 13.415], [4.524, 2.376, 5.834], [1.084, 0.961, 5.602], [5.212, 10.276, 5.518], [9.383, 9.387, 5.714], [8.557, 9.119, 11.165], [7.021, 5.049, 11.97], [3.982, 1.038, 11.043], [1.238, 4.073, 5.7], [2.177, 0.593, 8.312], [4.113, 4.438, 7.491], [7.548, 6.001, 16.988], [6.049, 7.687, 5.503], [3.398, 6.894, 11.097], [2.629, 0.649, 5.121], [7.966, 9.342, 9.686], [5.397, 1.157, 11.823], [6.734, 9.429, 7.504], [9.28, 9.691, 7.319], [1.032, 0.646, 7.19], [7.577, 3.1, 10.379], [2.349, 2.632, 12.137], [0.989, 7.768, 10.821], [10.432, 10.447, 5.021], [4.257, 4.004, 5.933], [8.145, 9.965, 12.476], [9.535, 5.415, 12.061], [1.121, 9.366, 10.694], [10.053, 9.822, 10.897], [0.467, 5.274, 8.332], [1.854, 9.403, 13.573], [1.77, 10.04, 12.036], [1.349, 3.717, 14.857], [6.55, 6.152, 5.817], [5.519, 9.886, 23.168], [7.985, 8.466, 21.825], [2.97, 10.009, 23.281], [1.171, 9.808, 19.578], [4.64, 6.668, 18.147], [0.238, 1.212, 21.248], [10.183, 10.128, 15.954], [10.492, 10.037, 23.324], [9.821, 1.463, 22.971], [10.306, 2.927, 11.6], [0.173, 8.198, 21.238], [7.16, 0.426, 19.756], [9.588, 4.8, 22.838], [3.185, 2.779, 17.29], [9.54, 0.611, 17.924], [3.054, 0.946, 18.593], [5.18, 10.181, 15.931], [0.342, 4.854, 21.135], [3.081, 6.667, 23.208], [8.009, 4.614, 21.654], [6.236, 2.225, 19.357], [0.585, 3.126, 23.117], [8.454, 6.492, 23.299], [6.741, 10.071, 21.598], [6.21, 1.409, 17.566], [6.59, 4.679, 14.956], [4.361, 6.717, 20.701], [0.819, 4.857, 19.021], [5.549, 1.41, 21.362], [4.157, 8.204, 19.286], [4.224, 8.349, 22.719], [1.914, 3.122, 21.592], [3.263, 0.696, 16.229], [2.737, 8.376, 21.305], [1.626, 10.072, 21.674], [8.151, 2.549, 16.103], [4.276, 1.163, 22.972], [7.684, 10.132, 17.992], [0.239, 8.6, 17.085], [9.646, 8.142, 22.876], [0.394, 6.552, 23.18], [5.191, 9.007, 20.821], [2.814, 4.914, 21.364], [7.887, 3.219, 19.396], [5.802, 1.853, 23.979], [4.555, 5.085, 19.544], [1.34, 2.916, 19.575], [8.672, 3.072, 23.68], [6.95, 6.441, 21.781], [7.916, 5.125, 18.693], [8.06, 0.982, 22.25], [5.617, 7.577, 15.504], [4.344, 5.05, 22.873], [5.659, 5.852, 16.48], [10.376, 3.945, 17.525], [3.586, 9.244, 17.363], [5.506, 4.433, 21.256], [3.5, 3.127, 23.042], [8.592, 8.7, 18.944], [6.86, 6.324, 19.819], [5.677, 0.366, 13.185], [5.573, 6.879, 23.155], [2.754, 1.258, 21.45], [1.708, 6.576, 21.61], [10.024, 3.356, 15.678], [1.257, 0.824, 16.751], [6.032, 4.405, 23.659], [4.144, 2.912, 19.513], [0.817, 1.071, 18.757], [5.184, 7.961, 12.743], [10.454, 8.09, 18.955], [6.861, 2.92, 22.74], [10.085, 1.471, 14.7], [5.557, 2.805, 12.165], [2.771, 4.853, 18.218], [4.264, 2.12, 15.067], [3.26, 4.17, 17.126], [7.801, 6.537, 13.889], [9.022, 4.796, 14.852], [1.617, 6.77, 19.49], [3.863, 4.738, 16.077], [6.447, 2.072, 15.332], [5.796, 9.064, 18.049], [9.695, 6.114, 18.971], [6.423, 8.91, 14.177], [3.873, 5.67, 13.366], [8.134, 9.906, 15.91], [2.661, 10.377, 14.563], [9.73, 1.205, 12.672], [7.789, 5.316, 14.689], [5.859, 4.327, 18.176], [3.109, 3.776, 13.844], [3.412, 2.241, 18.586], [4.917, 9.404, 17.048]]}, "structure_after_r2SCAN": {"cell_angstrom": [10.5, 10.5, 29.0], "elements": "Si Si O O Si O Si O Si Si O O O O O O Si O O Si O O Si O O O O O Si O O O O Si O O Si Si O O Si O Si Si O O Si Si O O O O O O Si O O O O O O O Si O O Si O Si Si O O Si O O O O O O Hf O Hf O O O Hf O O O O O O O Hf O O Hf O O O Hf O Hf Hf Hf Hf O Hf O Hf Hf O Hf O O O O O Hf O O Hf Hf O O Hf Hf O O O O O O O O O Hf Hf O O O Hf O Hf Hf O O O O B O O O O Ce O O Ce O O O Ce B O Ce B B", "tags": "0101000011100001110111100100111111100110000111000101011000111001111011102221111221112111112212221111212212212112212121122121211112111222112111121111111111111111111111", "positions_angstrom": [[4.026, 0.804, 5.99], [7.188, 3.598, 11.781], [7.85, 9.579, 5.144], [8.43, 7.577, 11.457], [6.425, 9.243, 5.902], [7.815, 1.216, 8.358], [9.622, 6.257, 5.819], [5.628, 2.714, 8.637], [3.954, 7.371, 12.5], [2.97, 2.261, 10.689], [1.57, 5.252, 11.397], [0.784, 2.546, 5.299], [5.471, 4.987, 5.35], [0.204, 5.222, 5.119], [9.85, 6.064, 7.438], [4.642, 7.721, 8.322], [6.909, 2.052, 9.402], [1.827, 9.751, 9.19], [6.724, 6.075, 7.411], [5.551, 6.522, 8.441], [10.183, 4.737, 9.629], [3.613, 3.634, 10.068], [10.567, 4.592, 11.206], [9.876, 7.841, 5.472], [8.093, 5.905, 5.31], [0.386, 9.585, 13.862], [2.8, 4.302, 5.238], [1.184, 4.244, 7.312], [8.293, 6.265, 12.402], [6.536, 0.992, 10.572], [1.732, 6.143, 8.927], [2.075, 1.767, 9.416], [8.045, 2.738, 12.859], [4.686, 3.992, 8.944], [5.466, 5.307, 9.496], [3.598, 0.368, 7.523], [8.024, 10.09, 8.267], [2.019, 6.552, 10.472], [2.705, 8.128, 13.27], [4.524, 2.376, 5.834], [1.084, 0.961, 5.602], [5.212, 10.276, 5.518], [9.383, 9.387, 5.714], [8.638, 9.129, 11.101], [7.178, 5.202, 11.893], [4.085, 1.131, 11.028], [1.238, 4.073, 5.7], [2.177, 0.593, 8.312], [4.113, 4.438, 7.491], [7.592, 6.179, 16.323], [6.049, 7.687, 5.503], [3.461, 7.052, 10.952], [2.629, 0.649, 5.121], [7.95, 9.332, 9.673], [5.495, 1.35, 11.773], [6.734, 9.429, 7.504], [9.28, 9.691, 7.319], [1.032, 0.646, 7.19], [7.649, 3.236, 10.238], [2.312, 2.619, 12.09], [0.995, 7.779, 10.779], [10.432, 10.447, 5.021], [4.257, 4.004, 5.933], [8.204, 10.011, 12.376], [9.688, 5.472, 12.23], [1.157, 9.364, 10.587], [10.1, 9.863, 10.767], [0.467, 5.274, 8.332], [1.95, 9.556, 13.387], [1.871, 10.128, 11.83], [1.307, 4.045, 14.573], [6.55, 6.152, 5.817], [5.637, 10.319, 22.782], [8.103, 8.9, 21.44], [3.088, 10.443, 22.895], [1.231, 10.227, 19.212], [4.645, 7.044, 17.814], [0.343, 1.643, 20.85], [10.299, 10.38, 15.671], [10.61, 10.47, 22.938], [9.939, 1.896, 22.586], [10.382, 3.028, 11.486], [0.28, 8.592, 20.852], [7.238, 0.866, 19.336], [9.706, 5.233, 22.453], [3.169, 3.14, 16.98], [9.629, 0.914, 17.566], [3.092, 1.329, 18.303], [5.32, 10.517, 15.626], [0.444, 5.283, 20.739], [3.199, 7.1, 22.823], [8.127, 5.048, 21.269], [6.273, 2.664, 18.98], [0.703, 3.559, 22.732], [8.572, 6.926, 22.913], [6.859, 10.504, 21.212], [6.012, 1.908, 17.196], [6.544, 4.832, 14.793], [4.515, 7.144, 20.366], [0.855, 5.21, 18.653], [5.667, 1.844, 20.977], [4.262, 8.628, 18.95], [4.342, 8.782, 22.334], [2.032, 3.555, 21.206], [3.312, 1.033, 15.965], [2.855, 8.809, 20.92], [1.744, 10.506, 21.289], [8.24, 2.559, 15.777], [4.394, 1.596, 22.586], [7.804, 10.438, 17.656], [0.486, 8.899, 16.75], [9.764, 8.575, 22.49], [0.512, 6.986, 22.794], [5.304, 9.451, 20.451], [2.932, 5.347, 20.979], [7.928, 3.688, 18.953], [5.92, 2.286, 23.594], [4.509, 5.494, 19.214], [1.508, 3.318, 19.245], [8.79, 3.506, 23.294], [7.068, 6.874, 21.396], [7.945, 5.55, 18.248], [8.178, 1.416, 21.864], [5.513, 7.884, 15.253], [4.462, 5.483, 22.488], [5.524, 6.14, 16.126], [10.496, 3.966, 17.316], [3.705, 9.646, 17.08], [5.615, 4.874, 20.845], [3.618, 3.56, 22.657], [8.716, 9.046, 18.576], [7.102, 6.838, 19.414], [5.852, 0.664, 13.16], [5.691, 7.312, 22.77], [2.872, 1.691, 21.065], [1.826, 7.01, 21.225], [10.053, 3.524, 15.46], [1.316, 1.196, 16.428], [6.15, 4.839, 23.274], [4.175, 3.327, 19.182], [0.856, 1.507, 18.422], [5.284, 8.291, 12.501], [10.605, 8.459, 18.595], [6.979, 3.353, 22.355], [10.235, 1.655, 14.396], [5.654, 3.008, 12.03], [2.762, 5.248, 17.837], [4.171, 2.443, 14.73], [3.204, 4.505, 16.778], [7.835, 6.776, 13.891], [8.999, 5.054, 14.984], [1.71, 7.152, 19.13], [3.799, 5.061, 15.716], [6.406, 2.459, 15.014], [5.916, 9.391, 17.718], [9.789, 6.465, 18.384], [6.548, 9.158, 14.014], [4.146, 5.926, 13.185], [8.263, 10.051, 15.618], [2.728, 10.558, 14.364], [9.788, 1.282, 12.462], [7.77, 5.693, 14.964], [5.863, 4.807, 17.862], [3.061, 4.103, 13.545], [3.415, 2.634, 18.288], [5.039, 9.762, 16.73]]}, "run_times": ["melt and quench of 2 cells with the learned potential PET-MAD, 64 runs (166 atoms): 3,548 to 6,232 s each on 4 vCPUs (AMD EPYC, Intel Xeon).", "r²SCAN relaxation, 127 runs (166 atoms): 503 to 9,206 s each on 16 vCPUs (AMD EPYC, Intel Xeon).", "HSE06 single point, 4 runs (166 atoms): 653 to 1,732 s each on 16 vCPUs (AMD EPYC, Intel Xeon)."]}